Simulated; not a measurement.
{"material": "amorphous Mg₃₉Al₃₇Hf₂₄ oxide", "family": "amorphous high-κ oxides", "design": {"base": "Al", "second": "Mg", "second_percent": 39, "third": "Hf", "third_percent": 24, "fourth": null, "fourth_percent": 0, "nitrogen": 0}, "nominal_atomic_percent": {"Al": 15.26, "Hf": 9.9, "Mg": 16.08, "O": 58.76}, "method": "The learned potential PET-MAD-S 1.6 cooled 6 melts of about 102 atoms (starting temperature 3600 to 4400 K) at 79 to 98 K/ps, with its pressure corrected to DFT's, to 45% of their starting temperature, and then to 300 K in a few ps. r²SCAN+rVV10 then relaxed each glass's atoms and volume at 0 K. Springs kept the hot anions from pairing. So fast a quench leaves more disorder than a real glass has, and the composition may really crystallise or unmix. VASP then calculated the cells in r²SCAN+rVV10 at one k-point, without spin. A cell counts as relaxed if no force is over 0.15 eV/Å. A learned potential proposes how the ions follow a strain or a field, and directions in which it slides are pinned. That can leave one cell's modulus a fifth too high. The moduli are Voigt's averages, an upper bound. Neighbours are counted within 1.32 times the cation's usual distance to its three nearest anions, and their means are over the cations. The mean bond length averages each kind of bond's median. The formation energy is from the elements' crystals and molecules, whose runs had their own cutoff and k-meshes, with no correction. The electrons' responses are plain r²SCAN's. The spectrum is of independent electrons on a finer mesh, with the empty bands raised by HSE06's shift. Tauc's line is fitted where α is 30,000 to 200,000 per cm, and no gap is given where it ends well below the cells' lowest transitions. The index is at 633 nm, from ε∞ in a finite field, with that spectrum's dispersion.", "check_against_measurements": {"summary": "Against measurements on dense films and bulk glasses of oxides and oxynitrides, this method's mean error, and its root-mean-square error in a change, were: density 1% low and 5% (45 cases); Young's modulus 18% low and 21% (29 cases); index 1% high and 3% (34 cases); dielectric constant κ 3% low and 37% (76 cases); Tauc gap 13% low and 23% (31 cases, and 1 with no value). Over amorphous materials of all sorts, they were 1% high and 2% for 50 bond lengths, and 1% high and 13% for 53 coordination numbers. No formation energy or thermal conductivity was compared.", "properties": {"density": {"bar": "met", "least_change_taken_as_resolved": "12%"}, "Young's modulus": {"bar": "missed, with an error in a change of 21% (23% among films), against a bar of 11% and 64% for predicting no change", "least_change_taken_as_resolved": "26%"}, "refractive index": {"bar": "missed, with an error in a change of 4.1% among films, against a bar of 3.5% and 19% for predicting no change", "least_change_taken_as_resolved": "7%"}, "dielectric constant κ": {"bar": "missed, with an error in a change of 37% (45% among films), against a bar of 15% and 90% for predicting no change", "least_change_taken_as_resolved": "57%"}, "Tauc gap": {"bar": "missed, with an error in a change of 23%, against a bar of 9% and 39% for predicting no change", "least_change_taken_as_resolved": "26%"}, "mean bond length": {"bar": "missed, with an error in a change of 2.7% among films, against a bar of 2% and 22% for predicting no change", "least_change_taken_as_resolved": "4%"}, "mean coordination number": {"bar": "missed, with an error in a change of 13% (15% among films), against a bar of 10% and 69% for predicting no change", "least_change_taken_as_resolved": "17%"}}}, "density_g_per_cm3": {"mean": 5.091, "standard_error": 0.043, "cells": 6}, "youngs_modulus_gpa": {"mean": 142.178, "standard_error": 4.22, "cells": 6}, "refractive_index": {"mean": 1.802, "standard_error": 0.009, "cells": 4}, "static_dielectric_constant": {"mean": 11.662, "standard_error": 0.48, "cells": 4}, "tauc_gap_ev": {"mean": 5.57, "standard_error": 0.096, "cells": 4}, "mean_coordination": {"mean": 5.127, "standard_error": 0.049, "cells": 6}, "mean_bond_length_angstrom": {"mean": 1.978, "standard_error": 0.003, "cells": 6}, "formation_energy_ev_per_atom": {"mean": -3.262, "standard_error": 0.007, "cells": 6}, "reuss_lower_bound_on_youngs_modulus_gpa": 133.969, "neighbours": {"Al": {"O": {"number": 4.447, "median_distance_angstrom": 1.796}}, "Hf": {"O": {"number": 6.183, "median_distance_angstrom": 2.098}}, "Mg": {"O": {"number": 5.133, "median_distance_angstrom": 2.041}}, "O": {"Al": {"number": 1.164, "median_distance_angstrom": 1.796}, "Hf": {"number": 1.033, "median_distance_angstrom": 2.098}, "Mg": {"number": 1.401, "median_distance_angstrom": 2.041}}}, "spectrum": {"note": "Near and below the gap it includes the defect states that so fast a quench leaves.", "photon_energy_ev": [4.6, 5.1, 5.6, 6.1, 6.6, 7.1, 7.6, 8.1, 8.6], "epsilon_2": [0.0, 0.007, 0.046, 0.204, 0.54, 1.156, 1.895, 2.605, 2.984]}, "notes_on_the_results": {"remarks": ["HSE06's highest filled and lowest empty levels at Γ, which may be a defect's, lie 5.32, 4.75, 5.26, 5.30 eV apart in the cells. It puts the six levels on each side of the gap 1.13 eV further apart, on average, than r²SCAN does.", "Tauc's line is fitted to the cells' mean r²SCAN spectrum of independent electrons, raised by that much, where α is 30,000 to 200,000 cm⁻¹. α first reaches 10,000 cm⁻¹ at 5.70 eV and 100,000 cm⁻¹ at 6.75 eV.", "The cells' own indices are 1.810, 1.776, 1.813, 1.808, and those cells' mean density is 5.128 g/cm³."]}, "run_times": ["melt and quench on the learned potential PET-MAD-S 1.6 (with VASP's single points, to correct its pressure), 6 runs (97 to 104 atoms): 6,659 to 6,924 s each on 4 vCPUs (AMD EPYC).", "r²SCAN+rVV10 relaxation in VASP, 6 runs (97 to 104 atoms): 244 to 575 s each on 16 vCPUs (AMD EPYC, Intel Xeon).", "r²SCAN response to a field in VASP, 4 runs (97 to 104 atoms): 552 to 1,332 s each on 16 vCPUs (AMD EPYC, Intel Xeon).", "r²SCAN+rVV10 force constants in VASP, 4 runs (97 to 104 atoms): 451 to 988 s each on 16 vCPUs (AMD EPYC, Intel Xeon).", "r²SCAN+rVV10 elastic constants in VASP, 6 runs (97 to 104 atoms): 714 to 1,329 s each on 16 vCPUs (AMD EPYC, Intel Xeon).", "HSE06 levels in VASP, 4 runs (97 to 104 atoms): 93 to 226 s each on 16 vCPUs (Intel Xeon).", "r²SCAN optical spectrum in VASP, 4 runs (97 to 104 atoms): 377 to 817 s each on 16 vCPUs (AMD EPYC, Intel Xeon)."]}